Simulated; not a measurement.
{"formula": "CaNp(PO4)2", "space_group": "C2", "property": "band gap", "method": {"name": "HSE06, without phonons or spin–orbit coupling", "program": "dft", "known_error": "We have no test on such magnets, and in our tests on four magnetic dioxides of actinides HSE06 missed the measured gap by 0.3 eV on average."}, "notes": ["Spin–orbit coupling, which is left out, splits a partly filled f shell, and may change this gap markedly.", "Coordinates of k are in the reciprocal axes of the conventional cell.", "The remaining notes are on the crystal's structure and ground state.", "A partly filled 5f shell has several states in r²SCAN, and a calculation can end in one that is up to 0.1 eV per atom above the lowest, with another gap and another ranking of the magnetic orders.", "The ground state's moments on neptunium are the spins alone, without the orbital moments that spin–orbit coupling brings. The real moments on neptunium, and their order, may be quite different, or they may vanish.", "r²SCAN puts the filled 5f levels of neptunium too high and the empty ones too low, so the real gap may be much wider than r²SCAN's, as it was by 1.5 to 2 eV in our tests of three dioxides.", "r²SCAN can choose the wrong magnetic order, or give one to a crystal that really has none."], "caution": "The crystal's structure or ground state is in some doubt; see the notes after the results.", "values": {"band_gap_eV": 3.52, "gap_type": "direct", "valence_top_at": "zone-boundary point k = (0.5, 0.5, 0)", "conduction_bottom_at": "zone-boundary point k = (0.5, 0.5, 0)", "least_direct_gap_eV": 3.52, "band_gap_with_spin_orbit_eV": null}, "structure": {"cell": {"a": 7.527, "b": 5.018, "c": 7.984, "beta": 90.27}, "sites": [["Ca", "2a", 0, 0, 0], ["Np", "2b", 0, 0.9998, 0.5], ["P", "4c", 0.1134, 0.4371, 0.7501], ["O", "4c", 0.0513, 0.2517, 0.2641], ["O", "4c", 0.0622, 0.7329, 0.733], ["O", "4c", 0.2067, 0.3744, 0.9124], ["O", "4c", 0.2179, 0.3508, 0.5887]], "relaxed_in": "r²SCAN", "starting_structure": "a calculated one from the Open Quantum Materials Database"}, "ground_state": {"method": "r²SCAN", "program": "dft", "energy_above_hull_meV_per_atom": 36, "band_gap_eV": 1.4, "band_gap_with_spin_orbit_eV": 1.25, "magnetic_order": "ferromagnetic", "kind_of_order_is_decided_in_this_method": false}, "notes_on_the_results": {"notes": ["Both edges belong to the majority spin.", "The conduction bands are as low at the zone-boundary point k = (0.5, 0.5, −0.5), to within 0.01 eV.", "HSE06 with spin–orbit coupling isn't set up here for magnets. The change that the coupling makes in r²SCAN would leave a gap of 3.37 eV, but what it does to this partly filled shell there needn't hold in HSE06.", "The remaining notes are on the crystal's structure and ground state.", "The crystal lies 36 meV per atom above another structure of this formula, one from the Materials Project in space group P-1.", "The magnetic order is undecided, since an order that lay near or below parallel spins in rougher runs has no final run on this structure.", "A distortion to a lower symmetry strains the crystal by up to 0.5% and shifts atoms by up to 0.05 Å, which is averaged out in the structure that is given."]}, "run_times": {"this_property": ["HSE06 single point with band energies, 2 runs (12 atoms, 48 k-points, bands at 6 k-points, spin-polarised): 2.9 to 5.7 min each on 16 vCPUs (Intel Xeon).", "PBEsol+U single point, 2 runs (12 atoms, 18 k-points, spin-polarised): 11 to 73 s each on 4 vCPUs (Intel Xeon).", "PBEsol+U search for the lowest filling of the orbitals (12 atoms, 18 k-points, spin-polarised, light settings): 1.8 min on 4 vCPUs (Intel Xeon).", "Together these used 2.5 vCPU-hours."]}}